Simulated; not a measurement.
{"formula": "Cs2Li2SnCl6", "space_group": "C2/m", "property": "refractive index and optical absorption", "method": {"name": "r²SCAN+rVV10 by independent particles, moved to HSE06's gap, without excitons, local fields, phonons or spin–orbit coupling", "program": "dft", "known_error": "In our tests on 54 crystals with direct gaps over 1.2 eV, it missed the refractive index measured below the gap by 3% on average, while Abbe numbers were about a quarter too high, and absorption near the edge was often only half the measured."}, "notes": ["The onsets rest on HSE06's gap, which is too narrow in such halides, and leave out excitons, which lower a real edge and so take back part of that error. In our tests on five, that gap lay from 1.5 eV under the measured edge of absorption to 0.3 above it.", "Coordinates of k are in the reciprocal axes of the conventional cell.", "The remaining notes are on the crystal's structure and ground state.", "The gap of a halide in r²SCAN+rVV10 is typically 25 to 35% too narrow, by our tests."], "caution": "Some of these results are doubtful; see the notes after them.", "structure": {"cell": {"a": 12.996, "b": 7.449, "c": 7.738, "beta": 116.19}, "sites": [["Cs", "4i", 0.219, 0, 0.6857], ["Li", "4i", 0.4318, 0, 0.2606], ["Sn", "2a", 0, 0, 0], ["Cl", "4i", 0.2422, 0, 0.1602], ["Cl", "8j", 0.0357, 0.252, 0.2923]], "relaxed_in": "r²SCAN+rVV10", "starting_structure": "a calculated one from the Alexandria database"}, "values": {"refractive_index_at_long_wavelengths": 1.74, "electronic_permittivity": 3.04, "refractive_index_at_589_nm": 1.79, "refractive_index_at_589_nm_by_polarisation": {"at 6° from a": 1.77, "along b": 1.78, "nearly perpendicular to the ab plane": 1.81}, "birefringence_at_long_wavelengths": 0.035, "birefringence_at_589_nm": 0.038, "abbe_number": 24, "onset_of_direct_absorption_at_1_per_μm_eV": 4.46, "onset_above_band_gap_eV": 0.25, "onset_of_direct_absorption_at_10_per_μm_eV": 4.59, "direct_absorption_at_589_nm_per_μm": 0, "efficiency_of_an_ideal_solar_cell_0.5_μm_thick_by_direct_absorption_percent": 0.0}, "ground_state": {"method": "r²SCAN+rVV10", "program": "dft", "energy_above_hull_meV_per_atom": 74, "magnetic_order": "none"}, "notes_on_the_results": {"notes": ["Every transition is moved up by 0.59 eV, which makes the least direct gap 4.46 eV, as in HSE06. The band gap in HSE06 is 4.21 eV, and without phonons nothing is absorbed between the two.", "The transition across r²SCAN+rVV10's least direct gap, at the zone-boundary point k = (0.5, 0.5, 0), is allowed: its Kane energy 2|p|²/m is 1.64 eV, as a mean over polarisations.", "Some polarisation reaches 1 per μm at 4.46 eV, and at 4.59 eV all of them do, a spread of 0.13 eV. The first polarisation lies along b and the last at 37° from c, 90° apart.", "Up to 11 eV, the mean ε₂, smoothed by 0.1 eV, has peaks of 2.6 at 5.0 eV, 3.4 at 7.3 eV and 3.0 at 9.4 eV.", "Spin–orbit coupling, which is left out, narrows the least direct gap by 0.06 eV, and may move the onsets by as much."]}, "run_times": {"this_property": ["HSE06 single point with band energies (11 atoms, 3×3×3 k-mesh, bands at 8 k-points): 10 s on 16 vCPUs (AMD EPYC).", "r²SCAN+rVV10 single point with independent-particle optics (11 atoms, 48 k-points, 99 bands, k·p interpolation between the k-points): 51 s on 4 vCPUs (Intel Xeon).", "r²SCAN+rVV10 single point with independent-particle optics (11 atoms, 48 k-points, 1 k-point for the optics, 29 empty bands): 34 s on 4 vCPUs (Intel Xeon).", "Together these used 8.3 vCPU-minutes."]}}